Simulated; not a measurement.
{"formula": "LiV3O8", "space_group": "P2_1/m", "property": "relaxed structure and ground state", "method": {"name": "SCAN", "program": "VASP 6.6.1", "in_general": "The crystal is relaxed with density functional theory in VASP, a plane-wave PAW code, using SCAN, a meta-GGA functional, with spin. DFT starts from a learned potential's guess (PET-MAD or PET-OMat) where that lies near the starting structure, and from the starting structure too where the guess goes far. A few collinear magnetic orders are tried wherever a moment survives, and the relaxation keeps the starting symmetry unless such an order lowers it. All this is at 0 K, for perfectly ordered crystals, without zero-point energy, spin–orbit coupling, a Hubbard U or long-range dispersion forces. VASP gives the energies, forces and stresses, and our own optimiser moves the atoms and the cell, with the stress corrected for the finite cutoff."}, "structure": {"cell": {"a": 6.658, "b": 3.542, "c": 11.699, "beta": 104.58}, "sites": [["Li", "2e", 0.1852, 0.25, 0.1812], ["V", "2e", 0.6968, 0.25, 0.0383], ["V", "2e", 0.7308, 0.25, 0.3071], ["V", "2e", 0.8685, 0.25, 0.5812], ["O", "2e", 0.0532, 0.25, 0.4285], ["O", "2e", 0.1801, 0.25, 0.6756], ["O", "2e", 0.3927, 0.25, 0.9587], ["O", "2e", 0.5046, 0.25, 0.2193], ["O", "2e", 0.6686, 0.25, 0.4507], ["O", "2e", 0.7615, 0.25, 0.689], ["O", "2e", 0.8234, 0.25, 0.938], ["O", "2e", 0.8748, 0.25, 0.1734]], "relaxed_in": "SCAN", "starting_structure": "a calculated one from the Materials Project", "before_relaxation": {"space_group": "P2_1/m", "cell": {"a": 6.658, "b": 3.557, "c": 11.718, "beta": 104.44}, "sites": [["Li", "2e", 0.1839, 0.25, 0.1822], ["V", "2e", 0.6966, 0.25, 0.0385], ["V", "2e", 0.7292, 0.25, 0.307], ["V", "2e", 0.8699, 0.25, 0.5809], ["O", "2e", 0.0508, 0.25, 0.4286], ["O", "2e", 0.1827, 0.25, 0.6751], ["O", "2e", 0.3929, 0.25, 0.9582], ["O", "2e", 0.5001, 0.25, 0.2186], ["O", "2e", 0.6666, 0.25, 0.4515], ["O", "2e", 0.764, 0.25, 0.691], ["O", "2e", 0.8253, 0.25, 0.9375], ["O", "2e", 0.8752, 0.25, 0.1745]]}}, "values": {"volume_Å3_per_atom": 11.13, "density_g_per_cm3": 3.58, "formation_energy_eV_per_atom": -2.543, "band_gap_eV": 1.9, "least_direct_gap_eV": 2.25, "magnetic_order": "none"}, "notes_on_the_results": {"notes": ["Relaxed LiV₃O₈: space group P2_1/m, 24 atoms in the primitive cell, 11.13 Å³ per atom, 3.58 g/cm³", "Neighbours: Li has 6 O at 2.05 to 2.30 Å [LiO₆ octahedron, uneven bonds, angles 77 to 104°]. V1 has 5 O at 1.61 to 2.00 Å [distorted VO₅ square pyramid]. V2 has 6 O (1 at 1.60 and 5 at 1.83 to 2.26 Å) [VO₆ octahedron, uneven bonds, angles 73 to 107°]. V3 has 6 O (4 at 1.60 to 1.86, 1 at 2.09 and 1 at 2.41 Å) [VO₆ octahedron, uneven bonds, angles 76 to 107°]. O1 has 4 V (2 at 1.86, 1 at 2.26 and 1 at 2.41 Å, the nearest two 145° apart). O2 has 3 V (2 at 1.86 and 1 at 2.09 Å, the nearest two 144° apart). O3 has 3 V (2 at 1.87 and 1 at 2.00 Å). O4 has 1 V at 1.60 Å and 1 Li at 2.06 Å. O5 has 2 V at 1.75 and 1.83 Å (120° apart). O6 and O7 have 1 V at 1.60 to 1.61 Å and 2 Li at 2.25 to 2.30 Å. O8 has 2 V at 1.72 and 2.03 Å and 1 Li at 2.05 Å. The shortest V–V distance is 3.09 Å, Li–V 3.26 Å and Li–Li 3.54 Å.", "Formation energy: −2.543 eV per atom, from bcc Li (space group Im-3m), bcc V (space group Im-3m, ferromagnetic in SCAN, unlike the real metal) and O₂ molecules.", "Magnetism: no moments survive from a start with parallel spins.", "Band gap (SCAN): 1.90 eV, indirect, from a point near k = (0.49, 0.45, −0.48) to the zone-boundary point k = (0.5, 0, 0). The least direct gap is 2.25 eV, at a point near k = (0.3, 0, −0.17). Here k is in the reciprocal axes of the conventional cell."]}, "run_times": {"this_calculation": ["The learned potential PET-OMat, first guess at the structure, which DFT may not use (24 atoms): 15 s on 4 vCPUs (AMD EPYC).", "VASP, SCAN single point (24 atoms, 18 k-points, spin-polarised, light settings): 15 min on 4 vCPUs (AMD EPYC).", "VASP, SCAN single point (24 atoms, 72 k-points): 9.9 min on 16 vCPUs (AMD EPYC).", "The learned potential PET-OMat, finite-difference Hessian to precondition DFT's relaxation (24 atoms): 15 s on 4 vCPUs (AMD EPYC).", "VASP, SCAN relaxation (24 atoms, 18 k-points, 5 steps): 18 min on 16 vCPUs (AMD EPYC).", "VASP, SCAN single point with band energies (24 atoms, 40 k-points, bands at 155 k-points): 22 min on 16 vCPUs (Intel Xeon).", "Together these used 14 vCPU-hours."]}}